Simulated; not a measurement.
{"formula": "Ca2Sb2O7", "space_group": "Imma", "property": "phonon spectrum", "method": {"name": "harmonic phonons by finite displacements in r²SCAN", "program": "The DFT code for the forces and phonopy 4.13 for the interpolation, with our own scripts for the force constants and sums", "known_error": "In our tests of r²SCAN on insulators without moments, the highest optical frequency at Γ, without any longitudinal shift, was typically 1.3% from the measured one (91 crystals) and the entropy at 298 K 1.2% (62), with nine in ten within about 6 and 4%, but one soft polar mode was 30% too low."}, "notes": ["The force constants are from frozen waves at 5 distinct wavevectors, on a superlattice that is at least 14 Å across.", "The LO–TO splitting is from Born charges and ε∞ found by perturbation theory with r²SCAN.", "The sums over the modes are given whether or not the crystal survives to each temperature, and leave out anharmonicity and thermal expansion.", "An instability between the calculated wavevectors could be missed, as could a weak one to a uniform strain.", "The Debye temperature is that of a Debye spectrum with the same mean frequency, and can lie far from the usual one, which rests on the sound waves.", "The dispersion's lines are in the reciprocal axes of the conventional cell, and run from Γ up to the wave that doubles the primitive cell. A point with * is interpolated, which is least sure for the lowest branches, and can make a real mode imaginary. At ζ = 0 the longitudinal modes have their shift for that direction.", "Wavevectors q are in the reciprocal axes of the conventional cell. After ≡ comes the shortest equivalent one.", "The values leave out spin–orbit coupling.", "The remaining notes are on the crystal's structure and ground state.", "The gap in r²SCAN is typically 20 to 30% too narrow, by our tests."], "caution": "The crystal's structure or ground state is in some doubt; see the notes after the results.", "structure": {"cell": {"a": 7.314, "b": 10.228, "c": 7.479}, "sites": [["Ca", "4a", 0, 0, 0], ["Ca", "4c", 0.25, 0.25, 0.25], ["Sb", "4b", 0, 0, 0.5], ["Sb", "4d", 0.25, 0.25, 0.75], ["O", "4e", 0, 0.25, 0.8472], ["O", "8h", 0, 0.0938, 0.2713], ["O", "16j", 0.2086, 0.1182, 0.5634]], "relaxed_in": "r²SCAN", "starting_structure": "a calculated one from the Materials Project"}, "values": {"has_imaginary_modes": false, "highest_frequency_cm-1": 856, "optical_frequencies_at_gamma_cm-1": [81, 89, 89, 130, 133, 140, 142, 144, 148, 156, 163, 166, 179, 186, 190, 196, 198, 213, 213, 231, 237, 246, 262, 278, 279, 289, 295, 307, 309, 322, 328, 345, 352, 356, 361, 366, 381, 389, 401, 416, 431, 451, 451, 453, 455, 461, 472, 473, 483, 584, 603, 621, 624, 624, 625, 691, 718, 718, 746, 781, 804, 819, 841], "frequencies_at_zone_boundary_cm-1": {"q = (0, 0, 1) ≡ (0, 1, 0)": [56, 64, 92, 116, 126, 133, 136, 138, 143, 143, 145, 167, 167, 171, 177, 181, 192, 198, 200, 215, 222, 224, 227, 239, 243, 252, 261, 277, 280, 292, 295, 316, 322, 325, 352, 358, 363, 377, 380, 390, 409, 410, 414, 421, 424, 425, 431, 443, 452, 475, 504, 511, 594, 598, 632, 633, 657, 662, 672, 686, 715, 790, 802, 812, 812, 856], "q = (1/2, 0, 1/2)": [76, 84, 91, 94, 102, 108, 122, 127, 156, 158, 160, 160, 170, 171, 176, 183, 183, 192, 204, 220, 223, 223, 227, 240, 243, 255, 265, 269, 277, 301, 311, 312, 333, 338, 338, 355, 357, 368, 370, 377, 393, 400, 407, 419, 431, 432, 439, 455, 469, 481, 493, 516, 564, 593, 624, 650, 655, 669, 674, 715, 736, 768, 784, 795, 845, 847], "q = (1/2, 1/2, 0)": [83, 83, 91, 91, 104, 104, 125, 125, 151, 151, 158, 158, 171, 171, 183, 183, 196, 196, 200, 200, 217, 217, 231, 231, 246, 246, 257, 257, 309, 309, 316, 316, 334, 334, 342, 342, 350, 350, 389, 389, 396, 396, 421, 421, 430, 430, 459, 459, 466, 466, 510, 510, 595, 595, 620, 620, 661, 661, 686, 686, 755, 755, 794, 794, 846, 846], "q = (0, 1/2, 1/2)": [83, 85, 90, 101, 106, 114, 120, 124, 142, 146, 150, 153, 160, 167, 168, 182, 188, 204, 204, 209, 212, 221, 228, 230, 250, 264, 268, 286, 288, 299, 307, 324, 324, 333, 333, 358, 363, 373, 376, 385, 393, 410, 412, 417, 424, 427, 431, 467, 468, 477, 482, 522, 574, 583, 623, 649, 652, 666, 700, 709, 732, 752, 799, 815, 820, 848]}, "dispersion_cm-1": {"(ζ, 0, 0)": {"ζ = 0": [0, 0, 0, 81, 89, 89, 130, 133, 140, 142, 146, 148, 156, 163, 168, 179, 186, 191, 196, 198, 213, 213, 237, 243, 246, 262, 278, 279, 295, 307, 309, 322, 328, 345, 351, 356, 361, 363, 365, 381, 389, 401, 416, 431, 451, 453, 455, 461, 472, 473, 483, 548, 584, 603, 621, 624, 624, 625, 691, 718, 746, 781, 797, 809, 819, 841], "ζ = 1/2*": [62, 83, 93, 96, 97, 100, 124, 135, 140, 147, 161, 163, 165, 178, 179, 182, 191, 200, 202, 202, 215, 224, 234, 235, 239, 243, 268, 269, 282, 302, 310, 320, 328, 333, 345, 345, 361, 370, 386, 388, 389, 397, 412, 423, 425, 444, 450, 458, 462, 482, 484, 532, 590, 599, 619, 624, 638, 666, 683, 724, 730, 742, 795, 803, 840, 851], "ζ = 1": [56, 64, 92, 116, 126, 133, 136, 138, 143, 143, 145, 167, 167, 171, 177, 181, 192, 198, 200, 215, 222, 224, 227, 239, 243, 252, 261, 277, 280, 292, 295, 316, 322, 325, 352, 358, 363, 377, 380, 390, 409, 410, 414, 421, 424, 425, 431, 443, 452, 475, 504, 511, 594, 598, 632, 633, 657, 662, 672, 686, 715, 790, 802, 812, 812, 856]}, "(0, ζ, 0)": {"ζ = 0": [0, 0, 0, 81, 89, 108, 131, 133, 140, 142, 144, 148, 163, 166, 171, 179, 186, 190, 196, 198, 213, 213, 231, 237, 262, 277, 278, 289, 295, 307, 309, 315, 322, 328, 345, 352, 356, 361, 365, 389, 393, 416, 430, 451, 451, 453, 455, 461, 472, 473, 477, 483, 584, 603, 621, 624, 624, 625, 718, 718, 746, 781, 791, 804, 819, 841], "ζ = 1/2*": [58, 70, 84, 91, 109, 120, 123, 128, 135, 138, 155, 160, 163, 171, 174, 175, 180, 188, 206, 208, 220, 223, 227, 239, 253, 253, 256, 285, 295, 300, 313, 327, 328, 328, 342, 348, 354, 369, 375, 384, 399, 414, 422, 430, 439, 441, 451, 453, 454, 474, 493, 501, 592, 598, 627, 630, 640, 641, 688, 717, 725, 797, 798, 800, 816, 849], "ζ = 1": [56, 64, 92, 116, 126, 133, 136, 138, 143, 143, 145, 167, 167, 171, 177, 181, 192, 198, 200, 215, 222, 224, 227, 239, 243, 252, 261, 277, 280, 292, 295, 316, 322, 325, 352, 358, 363, 377, 380, 390, 409, 410, 414, 421, 424, 425, 431, 443, 452, 475, 504, 511, 594, 598, 632, 633, 657, 662, 672, 686, 715, 790, 802, 812, 812, 856]}, "(0, 0, ζ)": {"ζ = 0": [0, 0, 0, 89, 89, 93, 130, 133, 142, 144, 144, 148, 156, 166, 179, 181, 186, 190, 198, 205, 213, 231, 236, 237, 246, 264, 278, 279, 289, 295, 307, 319, 322, 328, 345, 352, 361, 365, 374, 381, 389, 401, 420, 431, 451, 451, 453, 455, 461, 472, 473, 532, 584, 603, 621, 624, 625, 678, 691, 718, 746, 780, 781, 804, 819, 841], "ζ = 1/2*": [78, 83, 93, 101, 106, 114, 124, 125, 136, 140, 147, 147, 154, 174, 177, 180, 182, 194, 209, 221, 226, 229, 232, 233, 256, 256, 271, 275, 276, 295, 314, 314, 328, 338, 342, 342, 365, 370, 374, 378, 400, 408, 411, 414, 423, 430, 440, 463, 466, 474, 486, 524, 565, 606, 625, 636, 642, 676, 677, 708, 734, 783, 797, 798, 821, 849], "ζ = 1": [56, 64, 92, 116, 126, 133, 136, 138, 143, 143, 145, 167, 167, 171, 177, 181, 192, 198, 200, 215, 222, 224, 227, 239, 243, 252, 261, 277, 280, 292, 295, 316, 322, 325, 352, 358, 363, 377, 380, 390, 409, 410, 414, 421, 424, 425, 431, 443, 452, 475, 504, 511, 594, 598, 632, 633, 657, 662, 672, 686, 715, 790, 802, 812, 812, 856]}}, "density_of_states": {"bin_width_cm-1": 50, "percent_of_modes": [0, 6, 10, 11, 11, 7, 9, 8, 9, 6, 2, 3, 4, 4, 3, 3, 4, 0]}, "mean_frequency_cm-1": 366, "mean_frequency_by_element_cm-1": {"Ca": 193, "Sb": 249, "O": 449}, "debye_temperature_of_the_mean_frequency_K": 702, "widest_gap_cm-1": 16, "branch_groups": [{"branches": 52, "range_cm-1": [0, 548], "kinetic_energy_percent": {"O": 55, "Ca": 23, "Sb": 22}}, {"branches": 14, "range_cm-1": [564, 856], "kinetic_energy_percent": {"O": 95}}], "zero_point_energy_meV_per_atom": 68.1, "vibrational_free_energy_meV_per_atom": {"50 K": 68, "100 K": 67, "200 K": 58, "298 K": 42, "600 K": -43, "1000 K": -210}, "vibrational_entropy_J_per_K_mol_atoms": {"50 K": 1.0, "100 K": 4.4, "200 K": 12.2, "298 K": 19.0, "600 K": 33.9, "1000 K": 46.0}, "isochoric_heat_capacity_J_per_K_mol_atoms": {"50 K": 2.6, "100 K": 7.7, "200 K": 15.0, "298 K": 18.9, "600 K": 23.0, "1000 K": 24.2}, "isochoric_specific_heat_at_298_K_J_per_g_K": 0.477, "mean_on_site_force_constant_N_per_m": {"Ca": 108, "Sb": 608, "O": 231}, "rms_displacement_along_one_axis_at_298_K_Å": {"Ca": 0.097, "Sb": 0.051, "O": 0.083}, "rms_displacement_along_one_axis_at_0_K_Å": {"Ca": 0.052, "Sb": 0.028, "O": 0.056}, "rms_displacement_by_axis_at_298_K_Å": {"Ca": {"a": 0.078, "b": 0.102, "c": 0.108}, "Sb": {"a": 0.05, "b": 0.051, "c": 0.053}, "O": {"a": 0.077, "b": 0.091, "c": 0.081}}}, "ground_state": {"method": "r²SCAN", "program": "dft", "energy_above_hull_meV_per_atom": 0, "magnetic_order": "none"}, "notes_on_the_results": {"notes": ["The optical frequencies at Γ are without the shift of the longitudinal modes, which takes none above the highest.", "The zone's boundary is listed only where a wave doubles the cell. The softest mode there has 47% of its kinetic energy on O, 35% on Sb and 17% on Ca.", "The remaining notes are on the crystal's structure and ground state.", "Only estimates put some other structures of this formula higher, so one may still be lower. They rest partly on a stored DFT result in the DFT code's r²SCAN+rVV10, shifted by a fit to the scale of the DFT code's r²SCAN, and partly on structures that a learned potential relaxed, and DFT didn't."]}, "run_times": {"this_property": ["r²SCAN single point (22 atoms, 4×4×4 k-mesh): 32 s on 4 vCPUs (AMD EPYC).", "r²SCAN single point, 93 runs: from 8 s (22 atoms, 4×4×4 k-mesh) to 42 s (44 atoms, 32 k-points) on 16 vCPUs (AMD EPYC), summing to 33 min.", "r²SCAN DFPT permittivity and Born charges with their ground state (22 atoms, 45 k-points, further k-points of its own for the field's response): 19 s on 16 vCPUs (AMD EPYC).", "phonopy, phonon spectrum and thermal properties from given force constants (22 atoms): 9 s on 4 vCPUs (AMD EPYC).", "phonopy, phonon density of states from given force constants (22 atoms): 4 s on 4 vCPUs (AMD EPYC).", "phonopy, phonon dispersion from given force constants (22 atoms): 2 s on 4 vCPUs (AMD EPYC).", "Together these used 8.9 vCPU-hours."]}}